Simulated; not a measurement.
{"formula": "Hf2Ti3As2", "space_group": "C2/m", "property": "relaxed structure and formation energy", "method": {"name": "r²SCAN", "program": "dft", "known_error": "On compounds other than oxides and halides in our tests, it missed measured formation enthalpies by 0.06 eV per atom and volumes by 1.6% on average. Its competing phases and elements may have used any of our builds. Put on one zero, their energies agreed within 0.13 meV per atom in nine of ten, but about one magnetic run in fifty ended in another state."}, "notes": ["A learned potential took the relaxation's first steps, and DFT finished it. No distortion of lower symmetry was looked for, except any that an order of spins or orbitals brings, so the crystal may be unstable against one.", "The values with spin–orbit coupling rest on a further run, with no atom moved and the spins started along c. All the others leave it out.", "The hull is built from a list of measured and predicted phases of these elements, in the same method. Most of those were relaxed by a learned potential and then loosely by DFT, which in a few left the potential's cell as it was.", "In our tests the cohesive energies of 22 transition metals missed by 0.4 eV per atom on average, and a compound carries its elements' errors in proportion.", "The states at the Fermi level are averaged over about 0.1 eV.", "A label such as Ti1 counts that element's sites, in the structure's order.", "The formation energy is relative to hcp Hf, ω-Ti (lower in r²SCAN than its usual form) and black As (not its usual form).", "Our list of phases has no other structure of this formula, so none was compared.", "r²SCAN can give a metal moments that are too large, or that the real one lacks, and can choose the wrong order."], "structure": {"cell": {"a": 10.097, "b": 3.632, "c": 7.22, "beta": 111.03}, "sites": [["Hf", "4i", 0.3655, 0, 0.2049], ["Ti", "2a", 0, 0, 0], ["Ti", "4i", 0.1239, 0, 0.4484], ["As", "4i", 0.3382, 0, 0.7863]], "relaxed_in": "r²SCAN", "before_relaxation": {"source": "a calculated one from the Alexandria database", "space_group": "C2/m", "cell": {"a": 10.098, "b": 3.667, "c": 7.19, "beta": 110.92}, "sites": [["Hf", "4i", 0.366, 0, 0.2061], ["Ti", "2a", 0, 0, 0], ["Ti", "4i", 0.1229, 0, 0.4483], ["As", "4i", 0.3381, 0, 0.7875]]}}, "values": {"formation_energy_eV_per_atom": -0.791, "energy_above_hull_meV_per_atom": 74, "cohesive_energy_eV_per_atom": 5.44, "band_gap_eV": 0.0, "states_at_fermi_level_per_eV_per_atom": 0.64, "unenhanced_sommerfeld_coefficient_mJ_per_K2_per_mol_of_atoms": 1.52, "density_g_per_cm3": 8.74, "volume_Å3_per_atom": 17.65, "magnetic_order": "antiferromagnetic", "kind_of_order_is_decided_in_this_method": true, "net_moment_μB_per_formula_unit": 0.0, "formation_energy_with_spin_orbit_eV_per_atom": -0.79, "band_gap_with_spin_orbit_eV": 0.0, "states_at_fermi_level_with_spin_orbit_per_eV_per_atom": 0.65, "dimensions_of_bonding": 3, "is_polar": false, "nearest_neighbours_Å": {"Ti–As": 2.56, "Hf–As": 2.76}, "neighbours": {"Hf": "4 As (2 at 2.76, 1 at 2.93 and 1 at 2.97 Å), 8 Ti at 2.96 to 3.48 Å and 4 Hf (2 at 3.54 and 2 at 3.63 Å)", "Ti1": "4 As at 2.56 Å, 6 Hf (4 at 2.96 and 2 at 3.45 Å) and 2 Ti at 3.02 Å", "Ti2": "3 As (2 at 2.60 and 1 at 2.62 Å), 4 Ti (1 at 2.85, 2 at 3.00 and 1 at 3.02 Å) and 5 Hf (2 at 3.06, 2 at 3.15 and 1 at 3.48 Å)", "As": "5 Ti (2 at 2.56, 2 at 2.60 and 1 at 2.62 Å) and 4 Hf (2 at 2.76, 1 at 2.93 and 1 at 2.97 Å)"}, "lowest_mixture_of_other_formulas": [{"formula": "HfTi2As", "space_group": "Cmcm", "share_of_atoms": 0.571, "formation_energy_eV_per_atom": -0.766, "structure_is_from": "Alexandria"}, {"formula": "HfTiAs", "space_group": "Pnma", "share_of_atoms": 0.429, "formation_energy_eV_per_atom": -0.995, "structure_is_from": "OQMD"}], "energy_above_that_mixture_meV_per_atom": 74}, "notes_on_the_results": {"notes": ["Through its 4 As, Hf shares edges with 3 Hf and 4 Ti, and corners with 6 Hf (Hf–As–Hf 82 to 139°) and 12 Ti. Through its 4 As, Ti1 shares edges with 6 Hf and 4 Ti, and corners with 4 Hf and 8 Ti (Ti–As–Ti 133 to 134°). Through its 3 As, Ti2 shares edges with 1 Hf and 3 Ti, and corners with 10 Hf and 6 Ti (Ti–As–Ti 88 to 134°)."]}, "run_times": {"relaxation_and_ground_state": ["The learned potential PET-MAD, first guess at the structure, which DFT may not use (7 atoms): 17 s on 4 vCPUs (Intel Xeon).", "r²SCAN single point, 5 runs (7 atoms): from 10 s (288 k-points, light settings) to 25 s (288 k-points, spin-polarised, light settings) on 4 vCPUs (AMD EPYC), summing to 90 s.", "r²SCAN single point, 9 runs (spin-polarised): from 11 s (14 atoms, 144 k-points, light settings) to 1.7 min (14 atoms, 400 k-points) on 16 vCPUs, summing to 4.5 min.", "r²SCAN relaxation, 2 runs (spin-polarised): 27 s (7 atoms, 288 k-points, 6 steps) and 32 s (14 atoms, 175 k-points, 4 steps) on 16 vCPUs (AMD EPYC).", "r²SCAN single point with band energies (14 atoms, 400 k-points, bands at 466 k-points, spin-polarised): 3.2 min on 16 vCPUs (Intel Xeon).", "r²SCAN single point with density of states (14 atoms, 96 k-points, 768-point k-mesh for the density of states, spin-polarised): 50 s on 16 vCPUs (AMD EPYC).", "r²SCAN+SOC single point with density of states (14 atoms, 96 k-points, 768-point k-mesh for the density of states): 3.9 min on 16 vCPUs (AMD EPYC).", "Together these used 3.7 vCPU-hours."]}}